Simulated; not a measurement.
{"formula": "PbSe", "space_group": "Fm-3m", "property": "the elastic constants, and the bulk, shear and Young's moduli, in a hybrid", "method": {"name": "small strains in a hybrid, starting from the crystal as relaxed in HSEsol", "program": "dft", "run_in": "HSEsol", "as_run": ["The DFT code strained the relaxed crystal in HSEsol. Its stresses are corrected for a coarse k-mesh by runs of r²SCAN."], "in_general": "The crystal is strained slightly along each independent direction, in the hybrid that relaxed it and its own magnetic order. Each cell's atoms are relaxed on a coarse k-mesh, and r²SCAN's change of stress on a fine one corrects for that, except in a magnetic or correlated insulator, or where a strain nearly closes r²SCAN's gap. The moduli are Hill's means at 0 K. The DFT code relaxes the crystal and each strained cell's atoms, and gives the stresses. Our own scripts combine them and fit the constants."}, "notes": ["The DFT code strained the relaxed crystal in HSEsol. Its stresses are corrected for a coarse k-mesh by runs of r²SCAN."], "caution": "Some of these results are doubtful; see the notes after them.", "values": {"bulk_modulus_in_GPa": 56, "shear_modulus_in_GPa": 32, "Young's_modulus_in_GPa": 81}, "structure": {"cell": {"a": 6.095}, "sites": [["Pb", "4a", 0, 0, 0], ["Se", "4b", 0.5, 0.5, 0.5]], "relaxed_in": "HSEsol", "starting_structure": "a measured one from the Crystallography Open Database"}, "notes_on_the_results": {"notes": ["Elastic constants in GPa (atoms relaxed under strains of about 1%): C₁₁ = 143, C₁₂ = 12.7, C₄₄ = 19.3.", "A polycrystal, by Hill's mean: bulk modulus 56.2 GPa, shear modulus 32.3 GPa, Young's modulus 81.3 GPa, Poisson's ratio 0.26. The crystal is so anisotropic that the mean is only a rough guide, since Reuss's and Voigt's bounds put the shear modulus between 26.9 and 37.7 GPa.", "Held at the hybrid's lattice and not its own, and with its atoms relaxed, r²SCAN gives a bulk modulus of 61.4 GPa and a shear modulus of 32.0 GPa."]}, "run_times": {"this_calculation": ["r²SCAN relaxation in a fixed cell for the elastic constants, 3 runs (2 atoms, 1,024 k-points, 1 step): 3 to 7 s each on 4 vCPUs (AMD EPYC), summing to 17 s.", "HSEsol relaxation in a fixed cell for the elastic constants, 2 runs (2 atoms, 5×5×5 k-mesh, 1 step): 7 to 8 s each on 16 vCPUs (Intel Xeon).", "r²SCAN single point for the elastic constants, 4 runs (2 atoms): from 1 s (5×5×5 k-mesh) to 3 s (1,024 k-points) on 4 vCPUs (AMD EPYC), summing to 8 s.", "Together these used 5.7 vCPU-minutes."]}}